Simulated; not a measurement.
{"series": "on hydroxylated monoclinic HfO₂(-111), with 2.3 terminal OH and 2.3 bridging OH per nm²: GeL₄ binds at O–H and loses L as HL", "what_changes": "the ligand L", "about": "These values are gathered from the members' own records, and the series may have further members that aren't given here. A pair of members is compared in the methods that have both. The methods disagree on it if two put it in opposite orders, each by more than any stated margin, and it's otherwise too close to tell if one is within that margin. Signs are counted likewise. A percentage is null where the mean size is within the margin. Agreement between methods doesn't show that they're right.", "quantities": [{"quantity": "the barrier from the lowest earlier minimum on the surface to the saddle, in eV", "methods_and_checks": ["Plane-wave PAW DFT on slabs in VASP 6.6.1, with no zero-point terms. A learned potential proposed the structures, r²SCAN+rVV10 converged them, and any other method is a single point on those. This sort of step missed our check against measurements. Against 4 measured apparent activation energies, of silanes with silica's OH and of water with Al–CH₃, with zero-point terms added, r²SCAN+rVV10 was off by 0.27 eV on average (31% of their mean size), and too low in 2. On the same structures the error was 0.26 eV (30%) in HSE06-D3(BJ), 0.28 eV (33%) in rev-vdW-DF2, 0.48 eV (56%) in RPBE. Of 5 differences over 0.3 eV between those cases, r²SCAN+rVV10 had the right sign in 3, and was off by 0.45 eV (55%) on average. One reference was measured in supercritical CO₂, and one is our slope through two measured rates. No barrier of a metal precursor, or on a nitride, was checked. As a rough test of energies, one molecule's ligand exchanges in r²SCAN+rVV10 released this share of a whole cycle's measured heat, which includes the film's condensation: 72% for Al₂O₃. These checks, and any counts of repeated searches, are from calculations in our DFT code, another code. On our DFT code's structures for 81 cases, VASP's barriers and energies differed from that code's by a mean 0.016 eV in r²SCAN+rVV10 (1.4% of their mean size), by 0.009 eV or less in HSE06-D3(BJ) and RPBE (under 1%), and by 0.031 eV in rev-vdW-DF2 (3%). In the 38 quickest of 64 cases that were repeated whole, r²SCAN+rVV10's values differed by a median 0.013 eV (1%). But three of those searches ended with another path or site, and had values up to fourfold, or 1.5 eV, apart. RPBE has no dispersion term, so can put a state that dispersion binds, as it does a large adsorbed molecule, far too high. The methods' agreement is therefore also counted without it."], "members": [{"member": "Br", "note": "Its own record lists a doubt. Its barrier is out of a deeper well, in which a ligand has passed to the surface.", "r²SCAN+rVV10": 0.8, "HSE06-D3(BJ)": 0.82, "rev-vdW-DF2": 0.71, "RPBE": 0.57}, {"member": "Cl", "note": "Its own record lists a doubt. Its largest rise ends at a product far above its lowest. Its barrier is out of a deeper well, in which a ligand has passed to the surface. Its saddle is very loose, or another motion's.", "r²SCAN+rVV10": 1.1, "HSE06-D3(BJ)": 1.22, "rev-vdW-DF2": 0.99, "RPBE": 0.99}, {"member": "F", "note": "Its own record lists a doubt.", "r²SCAN+rVV10": 1.23, "HSE06-D3(BJ)": 1.02, "rev-vdW-DF2": 1.0, "RPBE": 0.74}, {"member": "I", "note": "Its own record lists a doubt. Its barrier is out of a deeper well, in which a ligand has passed to the surface.", "r²SCAN+rVV10": 0.37, "HSE06-D3(BJ)": 0.44, "rev-vdW-DF2": 0.39, "RPBE": 0.64}], "agreement": {"margin": 0.03, "all methods but RPBE": {"on_each_member's_sign": {"agree": 4, "disagree": 0}, "on_each_pair's_order": {"agree": 5, "disagree": 1}}, "all methods": {"on_each_member's_sign": {"agree": 4, "disagree": 0}, "on_each_pair's_order": {"agree": 4, "disagree": 2}}, "HSE06-D3(BJ) against r²SCAN+rVV10": {"on_each_member's_sign": {"agree": 4, "disagree": 0}, "on_each_pair's_order": {"agree": 5, "disagree": 1}, "mean_difference": 0.0, "mean_absolute_difference_as_percent_of_the_mean_size": 12.0, "mean_absolute_difference_in_changes_between_members_as_percent_of_their_mean_size": 36.1}, "rev-vdW-DF2 against r²SCAN+rVV10": {"on_each_member's_sign": {"agree": 4, "disagree": 0}, "on_each_pair's_order": {"agree": 5, "disagree": 0, "too_close_to_tell": 1}, "mean_difference": -0.103, "mean_absolute_difference_as_percent_of_the_mean_size": 12.9, "mean_absolute_difference_in_changes_between_members_as_percent_of_their_mean_size": 26.7}, "RPBE against r²SCAN+rVV10": {"on_each_member's_sign": {"agree": 4, "disagree": 0}, "on_each_pair's_order": {"agree": 4, "disagree": 2}, "mean_difference": -0.14, "mean_absolute_difference_as_percent_of_the_mean_size": 31.4, "mean_absolute_difference_in_changes_between_members_as_percent_of_their_mean_size": 83.3}}}, {"quantity": "the largest rise on the whole way from the reactants to the products, any desorption included, in eV", "methods_and_checks": ["Plane-wave PAW DFT on slabs in VASP 6.6.1, with no zero-point terms. A learned potential proposed the structures, r²SCAN+rVV10 converged them, and any other method is a single point on those. This sort of step missed our check against measurements. Against 4 measured apparent activation energies, of silanes with silica's OH and of water with Al–CH₃, with zero-point terms added, r²SCAN+rVV10 was off by 0.27 eV on average (31% of their mean size), and too low in 2. On the same structures the error was 0.26 eV (30%) in HSE06-D3(BJ), 0.28 eV (33%) in rev-vdW-DF2, 0.48 eV (56%) in RPBE. Of 5 differences over 0.3 eV between those cases, r²SCAN+rVV10 had the right sign in 3, and was off by 0.45 eV (55%) on average. One reference was measured in supercritical CO₂, and one is our slope through two measured rates. No barrier of a metal precursor, or on a nitride, was checked. As a rough test of energies, one molecule's ligand exchanges in r²SCAN+rVV10 released this share of a whole cycle's measured heat, which includes the film's condensation: 72% for Al₂O₃. These checks, and any counts of repeated searches, are from calculations in our DFT code, another code. On our DFT code's structures for 81 cases, VASP's barriers and energies differed from that code's by a mean 0.016 eV in r²SCAN+rVV10 (1.4% of their mean size), by 0.009 eV or less in HSE06-D3(BJ) and RPBE (under 1%), and by 0.031 eV in rev-vdW-DF2 (3%). In the 38 quickest of 64 cases that were repeated whole, r²SCAN+rVV10's values differed by a median 0.013 eV (1%). But three of those searches ended with another path or site, and had values up to fourfold, or 1.5 eV, apart. RPBE has no dispersion term, so can put a state that dispersion binds, as it does a large adsorbed molecule, far too high. The methods' agreement is therefore also counted without it."], "members": [{"member": "Br", "note": "Its own record lists a doubt. Its barrier is out of a deeper well, in which a ligand has passed to the surface.", "r²SCAN+rVV10": 1.31, "HSE06-D3(BJ)": 1.38, "rev-vdW-DF2": 1.16, "RPBE": 0.81}, {"member": "Cl", "note": "Its own record lists a doubt. Its largest rise ends at a product far above its lowest. Its barrier is out of a deeper well, in which a ligand has passed to the surface.", "r²SCAN+rVV10": 1.7, "HSE06-D3(BJ)": 1.82, "rev-vdW-DF2": 1.51, "RPBE": 0.99}, {"member": "F", "note": "Its own record lists a doubt.", "r²SCAN+rVV10": 1.36, "HSE06-D3(BJ)": 1.02, "rev-vdW-DF2": 1.07, "RPBE": 0.74}, {"member": "I", "note": "Its own record lists a doubt. Its barrier is out of a deeper well, in which a ligand has passed to the surface.", "r²SCAN+rVV10": 0.84, "HSE06-D3(BJ)": 1.03, "rev-vdW-DF2": 0.72, "RPBE": 1.09}], "agreement": {"margin": 0.03, "all methods but RPBE": {"on_each_member's_sign": {"agree": 4, "disagree": 0}, "on_each_pair's_order": {"agree": 4, "disagree": 1, "too_close_to_tell": 1}}, "all methods": {"on_each_member's_sign": {"agree": 4, "disagree": 0}, "on_each_pair's_order": {"agree": 2, "disagree": 4}}, "HSE06-D3(BJ) against r²SCAN+rVV10": {"on_each_member's_sign": {"agree": 4, "disagree": 0}, "on_each_pair's_order": {"agree": 4, "disagree": 1, "too_close_to_tell": 1}, "mean_difference": 0.01, "mean_absolute_difference_as_percent_of_the_mean_size": 13.8, "mean_absolute_difference_in_changes_between_members_as_percent_of_their_mean_size": 62.4}, "rev-vdW-DF2 against r²SCAN+rVV10": {"on_each_member's_sign": {"agree": 4, "disagree": 0}, "on_each_pair's_order": {"agree": 5, "disagree": 1}, "mean_difference": -0.188, "mean_absolute_difference_as_percent_of_the_mean_size": 14.4, "mean_absolute_difference_in_changes_between_members_as_percent_of_their_mean_size": 20.9}, "RPBE against r²SCAN+rVV10": {"on_each_member's_sign": {"agree": 4, "disagree": 0}, "on_each_pair's_order": {"agree": 2, "disagree": 4}, "mean_difference": -0.395, "mean_absolute_difference_as_percent_of_the_mean_size": 39.9, "mean_absolute_difference_in_changes_between_members_as_percent_of_their_mean_size": 114.1}}}, {"quantity": "the saddle's energy from the gas, in eV", "methods_and_checks": ["Plane-wave PAW DFT on slabs in VASP 6.6.1, with no zero-point terms. A learned potential proposed the structures, r²SCAN+rVV10 converged them, and any other method is a single point on those. This sort of step missed our check against measurements. Against 4 measured apparent activation energies, of silanes with silica's OH and of water with Al–CH₃, with zero-point terms added, r²SCAN+rVV10 was off by 0.27 eV on average (31% of their mean size), and too low in 2. On the same structures the error was 0.26 eV (30%) in HSE06-D3(BJ), 0.28 eV (33%) in rev-vdW-DF2, 0.48 eV (56%) in RPBE. Of 5 differences over 0.3 eV between those cases, r²SCAN+rVV10 had the right sign in 3, and was off by 0.45 eV (55%) on average. One reference was measured in supercritical CO₂, and one is our slope through two measured rates. No barrier of a metal precursor, or on a nitride, was checked. As a rough test of energies, one molecule's ligand exchanges in r²SCAN+rVV10 released this share of a whole cycle's measured heat, which includes the film's condensation: 72% for Al₂O₃. These checks, and any counts of repeated searches, are from calculations in our DFT code, another code. On our DFT code's structures for 81 cases, VASP's barriers and energies differed from that code's by a mean 0.016 eV in r²SCAN+rVV10 (1.4% of their mean size), by 0.009 eV or less in HSE06-D3(BJ) and RPBE (under 1%), and by 0.031 eV in rev-vdW-DF2 (3%). In the 38 quickest of 64 cases that were repeated whole, r²SCAN+rVV10's values differed by a median 0.013 eV (1%). But three of those searches ended with another path or site, and had values up to fourfold, or 1.5 eV, apart. RPBE has no dispersion term, so can put a state that dispersion binds, as it does a large adsorbed molecule, far too high. The methods' agreement is therefore also counted without it."], "members": [{"member": "Br", "note": "Its own record lists a doubt. Its barrier is out of a deeper well, in which a ligand has passed to the surface.", "r²SCAN+rVV10": -0.56, "HSE06-D3(BJ)": -0.75, "rev-vdW-DF2": -0.45, "RPBE": 0.81}, {"member": "Cl", "note": "Its own record lists a doubt. Its largest rise ends at a product far above its lowest. Its barrier is out of a deeper well, in which a ligand has passed to the surface. Its saddle is very loose, or another motion's.", "r²SCAN+rVV10": -0.97, "HSE06-D3(BJ)": -1.02, "rev-vdW-DF2": -0.73, "RPBE": 0.73}, {"member": "F", "note": "Its own record lists a doubt.", "r²SCAN+rVV10": -2.04, "HSE06-D3(BJ)": -1.83, "rev-vdW-DF2": -1.59, "RPBE": -0.26}, {"member": "I", "note": "Its own record lists a doubt. Its barrier is out of a deeper well, in which a ligand has passed to the surface. Its saddle is very loose, or another motion's.", "r²SCAN+rVV10": -0.71, "HSE06-D3(BJ)": -1.12, "rev-vdW-DF2": -0.52, "RPBE": 1.09}], "agreement": {"margin": 0.03, "all methods but RPBE": {"on_each_member's_sign": {"agree": 4, "disagree": 0}, "on_each_pair's_order": {"agree": 5, "disagree": 1}}, "all methods": {"on_each_member's_sign": {"agree": 1, "disagree": 3}, "on_each_pair's_order": {"agree": 4, "disagree": 2}}, "HSE06-D3(BJ) against r²SCAN+rVV10": {"on_each_member's_sign": {"agree": 4, "disagree": 0}, "on_each_pair's_order": {"agree": 5, "disagree": 1}, "mean_difference": -0.11, "mean_absolute_difference_as_percent_of_the_mean_size": 20.1, "mean_absolute_difference_in_changes_between_members_as_percent_of_their_mean_size": 42.6}, "rev-vdW-DF2 against r²SCAN+rVV10": {"on_each_member's_sign": {"agree": 4, "disagree": 0}, "on_each_pair's_order": {"agree": 6, "disagree": 0}, "mean_difference": 0.247, "mean_absolute_difference_as_percent_of_the_mean_size": 23.1, "mean_absolute_difference_in_changes_between_members_as_percent_of_their_mean_size": 22.8}, "RPBE against r²SCAN+rVV10": {"on_each_member's_sign": {"agree": 1, "disagree": 3}, "on_each_pair's_order": {"agree": 5, "disagree": 1}, "mean_difference": 1.66, "mean_absolute_difference_as_percent_of_the_mean_size": 155.4, "mean_absolute_difference_in_changes_between_members_as_percent_of_their_mean_size": 29.1}}}, {"quantity": "the adsorption energy, in eV", "methods_and_checks": ["Plane-wave PAW DFT on slabs in VASP 6.6.1, with no zero-point terms. A learned potential proposed the structures, r²SCAN+rVV10 converged them, and any other method is a single point on those. This sort of step missed our check against measurements. Against 4 measured apparent activation energies, of silanes with silica's OH and of water with Al–CH₃, with zero-point terms added, r²SCAN+rVV10 was off by 0.27 eV on average (31% of their mean size), and too low in 2. On the same structures the error was 0.26 eV (30%) in HSE06-D3(BJ), 0.28 eV (33%) in rev-vdW-DF2, 0.48 eV (56%) in RPBE. Of 5 differences over 0.3 eV between those cases, r²SCAN+rVV10 had the right sign in 3, and was off by 0.45 eV (55%) on average. One reference was measured in supercritical CO₂, and one is our slope through two measured rates. No barrier of a metal precursor, or on a nitride, was checked. As a rough test of energies, one molecule's ligand exchanges in r²SCAN+rVV10 released this share of a whole cycle's measured heat, which includes the film's condensation: 72% for Al₂O₃. These checks, and any counts of repeated searches, are from calculations in our DFT code, another code. On our DFT code's structures for 81 cases, VASP's barriers and energies differed from that code's by a mean 0.016 eV in r²SCAN+rVV10 (1.4% of their mean size), by 0.009 eV or less in HSE06-D3(BJ) and RPBE (under 1%), and by 0.031 eV in rev-vdW-DF2 (3%). In the 38 quickest of 64 cases that were repeated whole, r²SCAN+rVV10's values differed by a median 0.013 eV (1%). But three of those searches ended with another path or site, and had values up to fourfold, or 1.5 eV, apart. RPBE has no dispersion term, so can put a state that dispersion binds, as it does a large adsorbed molecule, far too high. The methods' agreement is therefore also counted without it."], "members": [{"member": "Br", "note": "Its own record lists a doubt. Its barrier is out of a deeper well, in which a ligand has passed to the surface.", "r²SCAN+rVV10": -1.21, "HSE06-D3(BJ)": -1.45, "rev-vdW-DF2": -0.98, "RPBE": 0.48}, {"member": "Cl", "note": "Its own record lists a doubt. Its largest rise ends at a product far above its lowest. Its barrier is out of a deeper well, in which a ligand has passed to the surface.", "r²SCAN+rVV10": -1.53, "HSE06-D3(BJ)": -1.62, "rev-vdW-DF2": -1.16, "RPBE": 0.5}, {"member": "F", "note": "Its own record lists a doubt.", "r²SCAN+rVV10": -3.27, "HSE06-D3(BJ)": -2.85, "rev-vdW-DF2": -2.59, "RPBE": -1.0}, {"member": "I", "note": "Its own record lists a doubt. Its barrier is out of a deeper well, in which a ligand has passed to the surface.", "r²SCAN+rVV10": -1.03, "HSE06-D3(BJ)": -1.43, "rev-vdW-DF2": -0.92, "RPBE": 0.44}], "agreement": {"margin": 0.03, "all methods but RPBE": {"on_each_member's_sign": {"agree": 4, "disagree": 0}, "on_each_pair's_order": {"agree": 5, "disagree": 0, "too_close_to_tell": 1}}, "all methods": {"on_each_member's_sign": {"agree": 1, "disagree": 3}, "on_each_pair's_order": {"agree": 3, "disagree": 2, "too_close_to_tell": 1}}, "HSE06-D3(BJ) against r²SCAN+rVV10": {"on_each_member's_sign": {"agree": 4, "disagree": 0}, "on_each_pair's_order": {"agree": 5, "disagree": 0, "too_close_to_tell": 1}, "mean_difference": -0.0775, "mean_absolute_difference_as_percent_of_the_mean_size": 16.3, "mean_absolute_difference_in_changes_between_members_as_percent_of_their_mean_size": 37.1}, "rev-vdW-DF2 against r²SCAN+rVV10": {"on_each_member's_sign": {"agree": 4, "disagree": 0}, "on_each_pair's_order": {"agree": 6, "disagree": 0}, "mean_difference": 0.348, "mean_absolute_difference_as_percent_of_the_mean_size": 19.7, "mean_absolute_difference_in_changes_between_members_as_percent_of_their_mean_size": 26.3}, "RPBE against r²SCAN+rVV10": {"on_each_member's_sign": {"agree": 1, "disagree": 3}, "on_each_pair's_order": {"agree": 3, "disagree": 2, "too_close_to_tell": 1}, "mean_difference": 1.86, "mean_absolute_difference_as_percent_of_the_mean_size": 106.0, "mean_absolute_difference_in_changes_between_members_as_percent_of_their_mean_size": 38.9}}}, {"quantity": "the reaction energy, in eV", "methods_and_checks": ["Plane-wave PAW DFT on slabs in VASP 6.6.1, with no zero-point terms. A learned potential proposed the structures, r²SCAN+rVV10 converged them, and any other method is a single point on those. This sort of step missed our check against measurements. Against 4 measured apparent activation energies, of silanes with silica's OH and of water with Al–CH₃, with zero-point terms added, r²SCAN+rVV10 was off by 0.27 eV on average (31% of their mean size), and too low in 2. On the same structures the error was 0.26 eV (30%) in HSE06-D3(BJ), 0.28 eV (33%) in rev-vdW-DF2, 0.48 eV (56%) in RPBE. Of 5 differences over 0.3 eV between those cases, r²SCAN+rVV10 had the right sign in 3, and was off by 0.45 eV (55%) on average. One reference was measured in supercritical CO₂, and one is our slope through two measured rates. No barrier of a metal precursor, or on a nitride, was checked. As a rough test of energies, one molecule's ligand exchanges in r²SCAN+rVV10 released this share of a whole cycle's measured heat, which includes the film's condensation: 72% for Al₂O₃. These checks, and any counts of repeated searches, are from calculations in our DFT code, another code. On our DFT code's structures for 81 cases, VASP's barriers and energies differed from that code's by a mean 0.016 eV in r²SCAN+rVV10 (1.4% of their mean size), by 0.009 eV or less in HSE06-D3(BJ) and RPBE (under 1%), and by 0.031 eV in rev-vdW-DF2 (3%). In the 38 quickest of 64 cases that were repeated whole, r²SCAN+rVV10's values differed by a median 0.013 eV (1%). But three of those searches ended with another path or site, and had values up to fourfold, or 1.5 eV, apart. RPBE has no dispersion term, so can put a state that dispersion binds, as it does a large adsorbed molecule, far too high. The methods' agreement is therefore also counted without it."], "members": [{"member": "Br", "note": "Its own record lists a doubt. In RPBE another of its products lies lower. Its barrier is out of a deeper well, in which a ligand has passed to the surface.", "r²SCAN+rVV10": -0.62, "HSE06-D3(BJ)": -0.83, "rev-vdW-DF2": -0.41, "RPBE": 0.75}, {"member": "Cl", "note": "Its own record lists a doubt. Its largest rise ends at a product far above its lowest. Its barrier is out of a deeper well, in which a ligand has passed to the surface.", "r²SCAN+rVV10": -0.88, "HSE06-D3(BJ)": -1.01, "rev-vdW-DF2": -0.64, "RPBE": 0.45}, {"member": "F", "note": "Its own record lists a doubt.", "r²SCAN+rVV10": -1.91, "HSE06-D3(BJ)": -1.85, "rev-vdW-DF2": -1.52, "RPBE": -0.57}, {"member": "I", "note": "Its own record lists a doubt. Its barrier is out of a deeper well, in which a ligand has passed to the surface.", "r²SCAN+rVV10": -0.6, "HSE06-D3(BJ)": -0.87, "rev-vdW-DF2": -0.44, "RPBE": 0.64}], "agreement": {"margin": 0.03, "all methods but RPBE": {"on_each_member's_sign": {"agree": 4, "disagree": 0}, "on_each_pair's_order": {"agree": 5, "disagree": 0, "too_close_to_tell": 1}}, "all methods": {"on_each_member's_sign": {"agree": 1, "disagree": 3}, "on_each_pair's_order": {"agree": 5, "disagree": 0, "too_close_to_tell": 1}}, "HSE06-D3(BJ) against r²SCAN+rVV10": {"on_each_member's_sign": {"agree": 4, "disagree": 0}, "on_each_pair's_order": {"agree": 5, "disagree": 0, "too_close_to_tell": 1}, "mean_difference": -0.138, "mean_absolute_difference_as_percent_of_the_mean_size": 16.7, "mean_absolute_difference_in_changes_between_members_as_percent_of_their_mean_size": 25.5}, "rev-vdW-DF2 against r²SCAN+rVV10": {"on_each_member's_sign": {"agree": 4, "disagree": 0}, "on_each_pair's_order": {"agree": 5, "disagree": 0, "too_close_to_tell": 1}, "mean_difference": 0.25, "mean_absolute_difference_as_percent_of_the_mean_size": 24.9, "mean_absolute_difference_in_changes_between_members_as_percent_of_their_mean_size": 17.2}, "RPBE against r²SCAN+rVV10": {"on_each_member's_sign": {"agree": 1, "disagree": 3}, "on_each_pair's_order": {"agree": 5, "disagree": 0, "too_close_to_tell": 1}, "mean_difference": 1.32, "mean_absolute_difference_as_percent_of_the_mean_size": 131.7, "mean_absolute_difference_in_changes_between_members_as_percent_of_their_mean_size": 9.5}}}]}